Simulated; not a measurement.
{"formula": "GdSiBO5", "space_group": "P3_1", "property": "Bader charges", "method": {"name": "r²SCAN, with Bader's analysis of the density", "program": "our DFT code", "known_error": "In our tests on over 100 crystals, our DFT code's and VASP's mean charges of an element differed by 0.01 e in the median, and by about 0.3 e at most, in perchlorates, where our DFT code's match a calculation with all the electrons."}, "notes": ["Sites are numbered by element in the order of the structure's list, and are given only where an element's atoms differ by 0.05 e or more.", "A Bader charge is not an oxidation state: in a salt it's usually smaller, and in an alloy it also counts how the atoms share the space.", "Our own script averages the atoms' charges, and gives any maximum of the density on a bond between two like atoms of a non-metal or metalloid to those atoms.", "The remaining notes are on the crystal's structure and ground state.", "The gap in r²SCAN is typically 20 to 30% too narrow, by our tests.", "r²SCAN can choose the wrong magnetic order, or give one to a crystal that really has none."], "caution": "The crystal's structure or ground state is in some doubt; see the notes after the results.", "structure": {"cell": {"a": 6.729, "c": 6.564}, "sites": [["Gd", "3a", 0.0008, 0.4196, 0], ["Si", "3a", 0.0014, 0.4234, 0.4976], ["B", "3a", 0.1177, 0.1003, 0.3653], ["O", "3a", 0.0725, 0.015, 0.5708], ["O", "3a", 0.141, 0.3348, 0.3488], ["O", "3a", 0.1493, 0.6102, 0.668], ["O", "3a", 0.3561, 0.1588, 0.3082], ["O", "3a", 0.5214, 0.3842, 0.6645]], "relaxed_in": "r²SCAN", "starting_structure": "a calculated one from the Open Quantum Materials Database"}, "values": {"mean_charges_e": {"Gd": 2.29, "Si": 3.31, "B": 2.44, "O": -1.61}, "charges_of_unlike_sites_e": {"O1": -1.62, "O2": -1.64, "O3": -1.58, "O4": -1.64, "O5": -1.58}, "mean_basin_volumes_Å3": {"Gd": 14.3, "Si": 2.8, "B": 1.1, "O": 13.5}}, "ground_state": {"method": "r²SCAN", "program": "our DFT code", "energy_above_hull_meV_per_atom": 1, "magnetic_order": "ferromagnetic", "kind_of_order_is_decided_in_this_method": false}, "notes_on_the_results": {"notes": ["The remaining notes are on the crystal's structure and ground state.", "Learned potentials relaxed some other structures of this formula and put them higher, and DFT didn't calculate them, so one may still be lower.", "The magnetic order is undecided, since the lowest states are too close to rank with confidence."]}, "run_times": {"this_property": ["Our DFT code, r²SCAN single point with Bader charges (24 atoms, 180 k-points, spin-polarised): 84 s on 16 vCPUs (Intel Xeon)."]}}